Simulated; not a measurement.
{"formula": "FeAlF6", "space_group": "R-3", "property": "phonon spectrum", "method": {"name": "harmonic phonons by finite displacements in r²SCAN+U", "program": "The DFT code for the forces and phonopy 4.13 for the interpolation, with our own scripts for the force constants and sums", "known_error": "In our tests of r²SCAN on magnetic insulators, mostly with a U, the highest optical frequency at Γ, without any longitudinal shift, was typically 1% from the measured one and at worst 35% (17 crystals), and the entropy, which lacks the spins' part, up to 22% too low (4)."}, "notes": ["The force constants are from frozen waves at 4 distinct wavevectors, on a superlattice that is at least 9 Å across.", "The LO–TO splitting is from Born charges and ε∞ found by perturbation theory with PBEsol+U, on the crystal as relaxed in PBEsol+U, with a U of 3.5 eV on Fe, so the longitudinal modes and the highest frequency are less sure than the rest.", "The optical frequencies at Γ are without the shift of the longitudinal modes.", "On a superlattice under 10 Å across the displacements may be off by 5% or more, since it has few of the long waves on which they rest.", "The sums over the modes are given whether or not the crystal survives to each temperature, and leave out anharmonicity, thermal expansion and the spins' part.", "An instability between the calculated wavevectors could be missed, as could a weak one to a uniform strain.", "The Debye temperature is that of a Debye spectrum with the same mean frequency, and can lie far from the usual one, which rests on the sound waves.", "The dispersion's lines are in the reciprocal axes of the conventional cell, and run from Γ up to the wave that doubles the primitive cell. A point with * is interpolated, which is least sure for the lowest branches, and can make a real mode imaginary. At ζ = 0 the longitudinal modes have their shift for that direction. On a superlattice under 10 Å across, a low mode with * can be off by half or more, as one was in our test of HfVGe.", "Wavevectors q are in the reciprocal axes of the conventional cell.", "The remaining notes are on the crystal's structure and ground state.", "In our tests on five chlorides and bromides, the gap in r²SCAN with a U was up to 1.5 eV too narrow. We have tested no fluoride, whose gap may be several eV too narrow.", "r²SCAN+U can choose the wrong magnetic order, or give one to a crystal that really has none."], "values": {"has_imaginary_modes": false, "highest_frequency_cm-1": 743, "optical_frequencies_at_gamma_cm-1": [124, 124, 204, 204, 204, 224, 261, 261, 270, 325, 343, 343, 449, 449, 470, 470, 472, 578, 583, 583, 668], "highest_longitudinal_frequency_at_gamma_cm-1": 743, "frequencies_at_zone_boundary_cm-1": {"q = (0, 1/2, 1)": [94, 95, 137, 158, 187, 196, 204, 214, 221, 251, 266, 273, 287, 288, 346, 451, 487, 495, 531, 577, 580, 584, 594, 636], "q = (1/2, 0, 1/2)": [106, 132, 136, 154, 159, 193, 226, 232, 256, 258, 286, 292, 312, 331, 372, 403, 423, 462, 487, 490, 569, 571, 670, 727], "q = (0, 0, 3/2)": [125, 125, 148, 148, 165, 203, 242, 242, 254, 254, 267, 271, 334, 334, 359, 418, 418, 449, 490, 490, 569, 569, 676, 738]}, "dispersion_cm-1": {"(ζ, 0, 0)": {"ζ = 0": [0, 0, 0, 124, 124, 204, 204, 207, 224, 261, 270, 323, 325, 343, 343, 449, 449, 470, 472, 483, 578, 583, 668, 737], "ζ = 3/8*": [95, 111, 130, 146, 154, 191, 205, 232, 249, 253, 280, 298, 310, 329, 349, 422, 447, 467, 489, 496, 572, 577, 666, 718], "ζ = 3/4*": [99, 119, 143, 157, 163, 198, 206, 235, 247, 256, 272, 281, 319, 329, 349, 419, 440, 485, 489, 500, 568, 582, 661, 712], "ζ = 9/8*": [100, 111, 143, 148, 152, 203, 220, 222, 245, 258, 267, 293, 330, 335, 337, 428, 442, 464, 485, 495, 572, 577, 669, 726], "ζ = 3/2": [94, 95, 137, 158, 187, 196, 204, 214, 221, 251, 266, 273, 287, 288, 346, 451, 487, 495, 531, 577, 580, 584, 594, 636]}, "(ζ, ζ, 0)": {"ζ = 0": [0, 0, 0, 124, 124, 204, 204, 207, 224, 261, 270, 323, 325, 343, 343, 449, 449, 470, 472, 483, 578, 583, 668, 737], "ζ = 1/6*": [73, 98, 109, 137, 141, 194, 207, 231, 235, 256, 278, 305, 315, 336, 355, 417, 442, 473, 485, 494, 572, 581, 668, 725], "ζ = 1/4*": [105, 120, 136, 154, 156, 192, 208, 223, 239, 262, 284, 294, 303, 332, 349, 406, 449, 484, 488, 504, 569, 581, 660, 707], "ζ = 1/3*": [121, 129, 144, 156, 172, 187, 201, 216, 241, 254, 279, 283, 300, 320, 335, 426, 470, 485, 505, 518, 571, 581, 646, 680], "ζ = 1/2": [94, 95, 137, 158, 187, 196, 204, 214, 221, 251, 266, 273, 287, 288, 346, 451, 487, 495, 531, 577, 580, 584, 594, 636]}, "(0, 0, ζ)": {"ζ = 0": [0, 0, 0, 124, 124, 204, 204, 204, 234, 261, 261, 325, 339, 343, 343, 449, 449, 470, 470, 472, 583, 583, 668, 743], "ζ = 3/8*": [45, 45, 63, 129, 129, 204, 206, 206, 234, 263, 263, 321, 341, 341, 342, 443, 443, 469, 475, 475, 581, 581, 669, 742], "ζ = 3/4*": [85, 85, 118, 141, 141, 203, 213, 213, 236, 267, 267, 310, 337, 337, 348, 432, 432, 461, 482, 482, 577, 577, 672, 740], "ζ = 9/8*": [113, 113, 148, 148, 154, 204, 227, 227, 246, 264, 264, 293, 334, 334, 356, 422, 422, 452, 488, 488, 572, 572, 675, 738], "ζ = 3/2": [125, 125, 148, 148, 165, 203, 242, 242, 254, 254, 267, 271, 334, 334, 359, 418, 418, 449, 490, 490, 569, 569, 676, 738]}}, "density_of_states": {"bin_width_cm-1": 40, "percent_of_modes": [0, 1, 5, 11, 8, 10, 11, 9, 7, 0, 4, 7, 9, 1, 8, 1, 5, 2, 1]}, "mean_frequency_cm-1": 341, "mean_frequency_by_element_cm-1": {"Fe": 287, "Al": 453, "F": 332}, "debye_temperature_of_the_mean_frequency_K": 655, "widest_gap_cm-1": 31, "branch_groups": [{"branches": 15, "range_cm-1": [0, 372], "kinetic_energy_percent": {"F": 80, "Fe": 15}}, {"branches": 7, "range_cm-1": [403, 584], "kinetic_energy_percent": {"F": 63, "Al": 28}}, {"branches": 2, "range_cm-1": [594, 743], "kinetic_energy_percent": {"F": 79, "Al": 17}}], "zero_point_energy_meV_per_atom": 63.5, "vibrational_free_energy_meV_per_atom": {"50 K": 63, "100 K": 62, "200 K": 54, "298 K": 38, "600 K": -48, "1000 K": -219}, "vibrational_entropy_J_per_K_mol_atoms": {"50 K": 0.8, "100 K": 4.1, "200 K": 12.2, "298 K": 19.3, "600 K": 34.5, "1000 K": 46.7}, "isochoric_heat_capacity_J_per_K_mol_atoms": {"50 K": 2.3, "100 K": 7.8, "200 K": 15.6, "298 K": 19.5, "600 K": 23.3, "1000 K": 24.3}, "isochoric_specific_heat_at_298_K_J_per_g_K": 0.794, "mean_on_site_force_constant_N_per_m": {"Fe": 343, "Al": 372, "F": 156}, "rms_displacement_along_one_axis_at_298_K_Å": {"Fe": 0.068, "Al": 0.069, "F": 0.097}, "rms_displacement_along_one_axis_at_0_K_Å": {"Fe": 0.038, "Al": 0.043, "F": 0.06}, "rms_displacement_by_axis_at_298_K_Å": {"Fe": {"c": 0.066, "perpendicular to c": 0.069}, "Al": {"c": 0.067, "perpendicular to c": 0.07}, "F": {"c": 0.098, "perpendicular to c": 0.096}}}, "structure": {"cell": {"a": 4.987, "c": 12.973}, "sites": [["Fe", "3a", 0, 0, 0], ["Al", "3b", 0, 0, 0.5], ["F", "18f", 0.013, 0.4046, 0.247]], "relaxed_in": "r²SCAN+U (U = 2.5 eV on Fe)", "starting_structure": "a calculated one from the Alexandria database"}, "ground_state": {"method": "r²SCAN+U", "program": "dft", "energy_above_hull_meV_per_atom": 13, "magnetic_order": "antiferromagnetic"}, "notes_on_the_results": {"notes": ["The zone's boundary is listed only where a wave doubles the cell. The softest mode there has 51% of its kinetic energy on F, 33% on Fe and 16% on Al. F moves furthest.", "The forces are those of its calculated antiferromagnetic order at 0 K."]}, "run_times": {"this_property": ["r²SCAN+U single point (16 atoms, 64 k-points, spin-polarised): 13 s on 4 vCPUs (AMD EPYC).", "r²SCAN+U single point, 42 runs (spin-polarised): from 5 s (16 atoms, 64 k-points) to 19 s (32 atoms, 32 k-points) on 16 vCPUs (AMD EPYC), summing to 8.0 min.", "PBEsol+U single point (16 atoms, 50 k-points, spin-polarised): 7 s on 4 vCPUs (AMD EPYC).", "PBEsol+U single point (16 atoms, 242 k-points, spin-polarised): 6 s on 16 vCPUs (AMD EPYC).", "PBEsol+U relaxation (16 atoms, 50 k-points, spin-polarised, 7 steps): 14 s on 4 vCPUs (AMD EPYC).", "PBEsol+U single point with band energies, 2 runs (16 atoms, 242 k-points, spin-polarised): 8 s (bands at 10 k-points) and 9 s (bands at 47 k-points) on 16 vCPUs (AMD EPYC).", "PBEsol+U DFPT permittivity and Born charges with their ground state (16 atoms, 49 k-points, further k-points of its own for the field's response, spin-polarised): 12 s on 16 vCPUs (AMD EPYC).", "phonopy, phonon spectrum and thermal properties from given force constants (8 atoms): 4 s on 4 vCPUs (AMD EPYC).", "phonopy, phonon density of states from given force constants (8 atoms): 3 s on 4 vCPUs (AMD EPYC).", "phonopy, phonon dispersion from given force constants (8 atoms): 1 s on 4 vCPUs (AMD EPYC).", "Together these used 2.3 vCPU-hours."]}}